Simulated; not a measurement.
{"formula": "KF", "space_group": "Fm-3m", "property": "the elastic constants, and the bulk, shear and Young's moduli", "method": {"name": "small strains, starting from the crystal as relaxed in BLYP", "program": "our DFT code", "run_in": "BLYP", "as_run": ["Our DFT code strained the relaxed crystal, in BLYP."], "in_general": "The cell is strained slightly along each independent direction, its atoms are relaxed, and the elastic constants are read from the stresses, in the ground state's own method and magnetic order. The moduli are Hill's means for a dense polycrystal at 0 K. They say how a perfect crystal gives at first, and nothing of when it yields or breaks. Our DFT code, VASP or ABINIT gives the forces and stresses, and our own scripts fit the constants to them. Outside our DFT code they also relax the atoms, and they correct VASP's stress for its cutoff."}, "notes": ["Our DFT code strained the relaxed crystal, in BLYP."], "values": {"bulk_modulus_in_GPa": 28, "shear_modulus_in_GPa": 17, "Young's_modulus_in_GPa": 42}, "structure": {"cell": {"a": 5.46}, "sites": [["K", "4a", 0, 0, 0], ["F", "4b", 0.5, 0.5, 0.5]], "relaxed_in": "BLYP", "starting_structure": "a measured one from the Crystallography Open Database"}, "notes_on_the_results": {"notes": ["Elastic constants in GPa (atoms relaxed under strains of about 1%): C₁₁ = 56.8, C₁₂ = 13.9, C₄₄ = 14.2.", "A polycrystal, by Hill's mean: bulk modulus 28.2 GPa, shear modulus 16.7 GPa, Young's modulus 41.9 GPa, Poisson's ratio 0.25."]}, "run_times": {"this_calculation": ["Our DFT code, BLYP relaxation in a fixed cell for the elastic constants, 2 runs (2 atoms, 432 k-points, 1 step): 1 s each on 4 vCPUs (Intel Xeon)."]}}